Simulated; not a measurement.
{"formula": "K3Nb2AsSe11", "space_group": "Cc", "property": "relaxed structure and ground state", "method": {"name": "revPBE+D3", "program": "dft", "in_general": "The crystal is relaxed with density functional theory in a plane-wave PAW code, using revPBE+D3, with spin. That is revPBE, a GGA functional, with the D3(BJ) correction for dispersion forces. DFT starts from a learned potential's guess (PET-MAD or PET-OMat) where that lies near the starting structure, and from the starting structure too where the guess goes far. A few collinear magnetic orders are tried wherever a moment survives, and the relaxation keeps the starting symmetry unless such an order lowers it. All this is at 0 K, for perfectly ordered crystals, without zero-point energy, spin–orbit coupling or a Hubbard U."}, "structure": {"cell": {"a": 14.711, "b": 12.583, "c": 9.76, "beta": 100.23}, "sites": [["K", "4a", 0, 0.071, 0], ["K", "4a", 0.1175, 0.4202, 0.7489], ["K", "4a", 0.2445, 0.0772, 0.6595], ["Nb", "4a", 0.2015, 0.2258, 0.265], ["Nb", "4a", 0.383, 0.2941, 0.075], ["As", "4a", 0.4653, 0.153, 0.8012], ["Se", "4a", 0.0402, 0.1718, 0.6604], ["Se", "4a", 0.0866, 0.3179, 0.0674], ["Se", "4a", 0.1204, 0.3484, 0.427], ["Se", "4a", 0.1244, 0.0733, 0.3278], ["Se", "4a", 0.2032, 0.2027, -0.0019], ["Se", "4a", 0.2965, 0.4723, 0.0202], ["Se", "4a", 0.31, 0.4076, 0.2504], ["Se", "4a", 0.3375, 0.2435, 0.4791], ["Se", "4a", 0.3725, 0.1496, 0.2812], ["Se", "4a", 0.3933, 0.3242, 0.8103], ["Se", "4a", 0.389, 0.0887, -0.007]], "relaxed_in": "revPBE+D3", "starting_structure": "a measured one from the Crystallography Open Database", "before_relaxation": {"space_group": "Cc", "cell": {"a": 14.944, "b": 12.916, "c": 9.945, "beta": 100.48}, "sites": [["K", "4a", 0, 0.0692, 0], ["K", "4a", 0.1208, 0.4221, 0.7505], ["K", "4a", 0.2489, 0.078, 0.6702], ["Nb", "4a", 0.2021, 0.2239, 0.2709], ["Nb", "4a", 0.3884, 0.2899, 0.0876], ["As", "4a", 0.4673, 0.15, 0.8173], ["Se", "4a", 0.0402, 0.171, 0.6713], ["Se", "4a", 0.091, 0.3084, 0.0701], ["Se", "4a", 0.1225, 0.3463, 0.427], ["Se", "4a", 0.1291, 0.0753, 0.3299], ["Se", "4a", 0.2063, 0.2005, 0.0109], ["Se", "4a", 0.3021, 0.4624, 0.0239], ["Se", "4a", 0.3104, 0.4042, 0.2477], ["Se", "4a", 0.3349, 0.2446, 0.4818], ["Se", "4a", 0.3718, 0.1534, 0.2936], ["Se", "4a", 0.3966, 0.3143, 0.8261], ["Se", "4a", 0.4023, 0.0913, 0.0114]]}}, "values": {"volume_Å3_per_atom": 26.15, "density_g_per_cm3": 4.66, "formation_energy_eV_per_atom": -0.693, "band_gap_eV": 1.11, "least_direct_gap_eV": 1.2, "magnetic_order": "none"}, "measured": ["Measured at an unlisted temperature: a = 14.944 Å, b = 12.916 Å, c = 9.945 Å and β = 100.48° (Do and Kanatzidis, Journal of Alloys and Compounds 381, 41, 2004; COD 1536467). The relaxed volume is 5.8% smaller. In the measured cell, the relaxed fractional coordinates put every atom within 0.18 Å of its measured place. One Se atom's nearest Se in the measured crystal lies at 2.37 Å, and in the relaxed one those two lie 2.43 Å apart. Either the calculation or the measurement may be at fault, since published coordinates are often much less sure than the cell."], "notes_on_the_results": {"notes": ["Relaxed K₃Nb₂AsSe₁₁: space group Cc, 34 atoms in the primitive cell, 26.15 Å³ per atom, 4.66 g/cm³", "Neighbours: K1 has 11 Se at 3.25 to 3.88 Å [1 more Se at 4.36 Å]. K2 has 10 Se at 3.28 to 3.82 Å and 1 As at 3.78 Å [1 more Se at 3.98 Å]. K3 has 10 Se at 3.19 to 3.93 Å and 1 As at 3.43 Å [1 more Se at 4.32 Å]. Nb1 and Nb2 have 7 Se at 2.35 to 2.86 Å [distorted NbSe₇ pentagonal bipyramid]. As has 3 Se (1 at 2.39, 1 at 2.41 and 1 at 2.48 Å) and 2 K at 3.43 and 3.78 Å. Se1 and Se4 have 1 Nb at 2.35 to 2.36 Å and 4 K at 3.23 to 3.69 Å. Se2 has 1 Se at 2.43 Å, 1 Nb at 2.60 Å (Se–Se–Nb 63°) and 3 K (1 at 3.38, 1 at 3.47 and 1 at 3.73 Å). Se3 has 1 As at 2.39 Å, 1 Nb at 2.64 Å (As–Se–Nb 100°) and 2 K at 3.28 and 3.39 Å. Se5 has 1 Se at 2.43 Å, 2 Nb at 2.63 and 2.86 Å and 4 K at 3.42 to 3.86 Å. Se6 and Se8 have 1 Se at 2.37 to 2.40 Å, 1 Nb at 2.59 to 2.63 Å (Se–Se–Nb 63 to 64°) and 2 K at 3.19 to 3.45 Å. Se7 has 1 Se at 2.37 Å, 2 Nb at 2.60 and 2.81 Å and 2 K at 3.38 and 3.56 Å. Se9 has 2 Se at 2.40 and 2.97 Å, 2 Nb at 2.67 and 2.74 Å and 2 K at 3.51 and 3.78 Å. Se10 has 1 As at 2.41 Å, 1 Nb at 2.64 Å (As–Se–Nb 91°) and 3 K (1 at 3.81, 1 at 3.88 and 1 at 3.93 Å). Se11 has 1 As at 2.48 Å, 1 Nb at 2.71 Å, 1 Se at 2.97 Å and 3 K (1 at 3.56, 1 at 3.57 and 1 at 3.82 Å). The shortest Nb–Nb distance is 3.61 Å.", "Formation energy: −0.693 eV per atom, from bcc K (space group Im-3m), bcc Nb (space group Im-3m), grey As (space group R-3m) and trigonal Se (space group P3_121).", "Magnetism: no moments survive from a start with parallel spins.", "Band gap (revPBE+D3): 1.11 eV, indirect, from a point near k = (0, 0.6, 0) to a point near k = (0.87, 0.07, −0.53). The least direct gap is 1.20 eV, at a point near k = (0.78, 0.07, −0.57). Here k is in the reciprocal axes of the conventional cell."]}, "run_times": {"this_calculation": ["The learned potential PET-MAD, first guess at the structure, which DFT may not use (34 atoms): 11 s on 4 vCPUs (AMD EPYC).", "revPBE+D3 single point, 2 runs (34 atoms): 22 s (45 k-points) and 48 s (12 k-points, spin-polarised) on 16 vCPUs.", "revPBE+D3 relaxation (34 atoms, 12 k-points, 9 steps): 33 s on 16 vCPUs (AMD EPYC).", "revPBE+D3 single point with band energies, 3 runs (34 atoms, 12 k-points): from 29 s (bands at 30 k-points) to 1.7 min (bands at 60 k-points) on 16 vCPUs, summing to 3.2 min.", "s-dftd3, D3 dispersion energies at several volumes (34 atoms): 1 s on 4 vCPUs (AMD EPYC).", "Together these used 80 vCPU-minutes."]}}